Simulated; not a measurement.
{"fragment": "CH3CCH", "formula": "C3H4", "face": "Rh(211)", "about": "Part of a network of reactions for the thermal atomic layer deposition of Rh on itself. The slab was cut from the crystal at rev-vdW-DF2's lattice (a = 3.811 Å), and is 8.4 Å thick, with its lowest 50% of atoms held. It has (111) terraces three atoms wide, between (100) steps. In rev-vdW-DF2's tests of this slab with Cl, CO and an adatom, a finer k-mesh than the energies' moved an energy of adsorption by up to 0.02 eV (1.3%), a wider cell (where the site was the same) by 0.006 eV (0.4%), and more held layers by 0.03 eV (1.7%), where the percentages are of those energies' mean size. The clean slab has no moment in rev-vdW-DF2, but r²SCAN+rVV10 has a magnetic state that is 2 meV an atom lower, which isn't used.", "method": "Plane-wave PAW DFT. rev-vdW-DF2 made the structures and vibrations, from starts that learned potentials proposed, and r²SCAN+rVV10, optB88-vdW and RPBE are single points on those structures. optB88-vdW is close kin to rev-vdW-DF2, so their agreement shows little, and RPBE has no dispersion, so it binds large fragments too weakly. A star marks what is adsorbed. Each fragment is alone in its cell on a clean face, where a film that grows is crowded and rough. Energies are electronic, with no zero-point energy unless they say so. The slab is Rh72, with its lowest 36 atoms held, in a cell of 1.07 nm² by 25 Å, with a dipole correction. Its k-mesh is 2×2 shifted for structures and 3×3 for energies, which are extrapolated from a Gaussian smearing of 0.2 eV. Each energy had a search for lower electronic states. rev-vdW-DF2's also tested for a magnet, and the other methods have spin only where it found one. Free molecules and solids were relaxed in rev-vdW-DF2 too, in cells and meshes of their own, and each method has one cutoff for them and the slab. Atoms count as bonded within 1.22 times the sum of their covalent radii plus 0.1 Å, and hollows of different stacking aren't told apart. Wavenumbers are with the slab held still, so by the reduced mass the stretch of a bond to one of its atoms is too low, by up to about half where that atom is much the lighter.", "search": "The learned potential PET-MAD relaxed 112 starts, which were made by docking it at random sites. It then tried 64 changes to the lowest. Another learned potential relaxed 144 more starts. DFT relaxed 3 of the proposed structures.", "known_errors": ["Against 9 binding energies of H, O and small molecules on Ru, Rh and Ir, derived from measurements, the mean absolute error was 0.33 eV (29% of the mean size) in rev-vdW-DF2, 0.49 (43%) in r²SCAN+rVV10, 0.33 (29%) in optB88-vdW and 0.29 (25%) in RPBE. In rev-vdW-DF2, all of them were too strong. RPBE's error is mostly that of NH₃ and two alkanes, which it binds too weakly or not at all. In rev-vdW-DF2, 7 differences between them of over 0.2 eV (0.61 on average) were 25% off, and 100% had the right sign. So rev-vdW-DF2 missed our pass mark (0.2 eV and 25%, with differences under 50% off and 85% right in sign). Trends between faces are barely tested. No measured case had a halogen, a precursor or a large ligand, or was on Mo or a compound.", "A random 75 early fragments were searched again, about three times as hard and from another seed. In rev-vdW-DF2 that found a state over 0.1 eV lower (3% of a mean formation energy) in 6 of them, by at most 0.8 eV. The larger ones among them had had about 50 to 65 starts on PET-MAD, where later ones have 112."], "adsorption_energy_eV": {"reaction": "CH3CCH(g) → CH3CCH*", "rev-vdW-DF2": -3.1, "r²SCAN+rVV10": -3.47, "optB88-vdW": -2.95, "RPBE": -1.93, "range": "1.54 eV, 54% of their mean size (0.52 eV without RPBE)", "signs": "agree"}, "formation_energy_eV": {"reaction": "3 CH4(g) → CH3CCH* + 4 H2(g)", "rev-vdW-DF2": 1.74, "r²SCAN+rVV10": 1.84, "optB88-vdW": 1.82, "RPBE": 3.03, "range": "1.29 eV, 61% of their mean size (0.10 eV without RPBE)", "signs": "agree"}, "desorption": {"about": "Whole, by detailed balance with an ideal gas, assuming that every collision sticks with no barrier, on 15 sites a nm². It may react sooner. The adsorbate's atoms vibrate harmonically on a rigid slab, with imaginary modes and those under 50 cm⁻¹ raised to that, which understates the entropy of what is loosely bound.", "°C": [200, 300, 400], "rev-vdW-DF2_zero_point_change_on_adsorbing_eV": 0.04, "free_energy_of_adsorption_at_10_Pa_eV": {"rev-vdW-DF2": [-1.78, -1.51, -1.24], "r²SCAN+rVV10": [-2.15, -1.88, -1.61], "optB88-vdW": [-1.63, -1.36, -1.1], "RPBE": [-0.62, -0.35, -0.08]}, "log10_rate_constant_per_s": {"rev-vdW-DF2": [-14.9, -9.2, -5.3], "r²SCAN+rVV10": [-18.8, -12.5, -8.0], "optB88-vdW": [-13.3, -7.9, -4.2], "RPBE": [-2.5, 1.0, 3.4], "range": [16.3, 13.5, 11.4], "range_without_RPBE": [5.5, 4.6, 3.8]}}, "in_rev-vdW-DF2": {"bonded": "C to 2 Rh (×2)", "bonds_to_the_slab_Å": {"C1–Rh(s)": [2.07, 2.07], "C3–Rh(s)": [2.08, 2.08]}, "own_bonds_Å": {"C1–H2": 1.1, "C1–C3": 1.43, "C3–C4": 1.51, "C4–H5": 1.11, "C4–H6": 1.1, "C4–H7": 1.1}, "bader_charge_e": -0.3, "bader_charges_e": {"C1": -0.23, "H2": 0.05, "C3": -0.19, "C4": 0.02, "H5": 0.02, "H6": 0.02, "H7": 0.02}, "work_function_eV": {"clean": 5.15, "with_it": 4.82}, "d_band_centre_of_the_bonded_atoms_when_clean_eV": -1.73, "largest_move_of_a_slab_atom_Å": 0.12, "wavenumbers_cm-1": "145 152 160 264 336 387 403 598 756 910 952 978 1096 1212 1327 1399 1413 2892 2928 2952 2998", "poses_and_their_eV_above_it_on_the_structures_mesh": [["C to 2 Rh (×2)", 0.0], ["C to 3 Rh; H to 1 Rh; C to 2 Rh", 0.02]], "structure_Å": "C1 0.00 0.00 0.64; H2 -0.19 0.69 1.48; C3 1.11 -0.90 0.69; C4 2.01 -0.96 1.90; H5 2.48 0.03 2.07; H6 2.81 -1.71 1.80; H7 1.42 -1.20 2.80; Rh(s) -0.24 0.75 -1.27; Rh(s) -1.68 -1.01 0.00; Rh(s) 1.85 -0.96 -1.25; Rh(s) 0.39 -2.72 -0.01"}, "run_times": ["a search for a fragment's poses with the learned potential PET-MAD (79 atoms): 358 s on 16 vCPUs (AMD EPYC).", "relaxations with a learned potential, and not DFT (79 atoms): 26 s on one shared H100.", "rev-vdW-DF2 relaxation of a slab, 4 runs (72 to 79 atoms): 34 to 265 s each on 16 vCPUs (AMD EPYC, Intel Xeon).", "rev-vdW-DF2 single point on a slab, with a search for lower electronic states, 4 runs (72 to 79 atoms): 25 to 429 s each on 16 vCPUs (AMD EPYC).", "r²SCAN+rVV10 single point on a slab, with a search for lower electronic states, 2 runs (72 to 79 atoms): 122 to 251 s each on 16 vCPUs (AMD EPYC, Intel Xeon).", "optB88-vdW single point on a slab, with a search for lower electronic states, 2 runs (72 to 79 atoms): 38 to 128 s each on 16 vCPUs (AMD EPYC).", "RPBE single point on a slab, with a search for lower electronic states, 2 runs (72 to 79 atoms): 29 to 105 s each on 16 vCPUs (AMD EPYC).", "rev-vdW-DF2 force constants of an adsorbate by finite differences in the DFT code, 2 runs (79 atoms): 573 to 1,172 s each on 16 vCPUs (AMD EPYC, Intel Xeon)."]}